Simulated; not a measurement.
{"title": "Ligand's substitution by a radical, on θ-TaN(0001), with a full layer of NH in the places of the next N: first Ta(NtBu)(NEt₂)₃ binds at N–H and loses NEt₂ as HNEt₂; and in this step the radical NH replaces the grafted group's NEt₂, which leaves as a radical", "sort": "ligand's substitution by a radical", "process": "Steps of this sort occur in a plasma's half-cycle of atomic layer deposition. These molecules and this surface are one of many combinations that were calculated for comparison, and need not be a working process.", "equation": "N–Ta(NtBu)(NEt₂)₂* + NH → N–Ta(NtBu)(NEt₂)(NH)* + NEt₂", "notation": "A star marks what is bound to the surface. The atoms before a grafted atom count the surface's hydrogens that its ligands have taken, and it may be bonded to more. NtBu is tert-butylimido and NEt₂ is diethylamido.", "surface": "θ-TaN(0001), with a full layer of NH in the places of the next N, carrying the product of N–H* + Ta(NtBu)(NEt₂)₃ → N–Ta(NtBu)(NEt₂)₂* + HNEt₂. Its Ta atom is bonded to one N of the face's own", "molecules": ["Ta(NtBu)(NEt₂)₃, (tert-butylimido)tris(diethylamido)tantalum (TBTDET)", "NH, imidogen"], "series": [{"series": "on θ-TaN(0001), with a full layer of NH in the places of the next N: first Ta(NtBu)(NEt₂)₃ binds at N–H and loses NEt₂ as HNEt₂; and in this step the radical R replaces the grafted group's NEt₂, which leaves as a radical", "what_changes": "the radical R", "here": "NH"}], "method": {"slab": "The slab was cut from the bulk crystal, with 7 atomic layers, and Ta outermost on both sides. The lowest 3 are held at the bulk's places. The cell has r²SCAN+rVV10's own lattice constants. θ-TaN has the structure of WC, and isn't the usual hexagonal phase, ε. Barrier films are mostly cubic or amorphous. The full, ordered layer is an idealised ending. For this record DFT relaxed all but the 36 held atoms of the slab's 152 (Ta₄₉C₁₂H₄₀N₅₁), in a periodic cell of 10.15 by 10.15 Å at 120° (0.89 nm²) that is 30 Å high.", "dft": "Plane-wave PAW DFT in our DFT code, with a cutoff of 510 eV (around which the plane waves fade out), a 3×3 mesh of k-points shifted from Γ by 0.5 and 0.5 of a step, Gaussian smearing of 0.2 eV and a dipole correction. Each gas is one molecule in a box, at the same cutoff. Structures were converged on r²SCAN+rVV10's own forces, to 0.03 eV/Å unless a doubt says otherwise, by our optimiser, in which a learned potential only chooses the next point. Each energy is then a single point with a search for lower electronic states, magnetic ones included. The values in rev-vdW-DF2 and RPBE are such single points on r²SCAN+rVV10's structures, and not those methods' own minima or saddles. RPBE has no dispersion term, so can put a state that dispersion binds, as it does a large adsorbed molecule, far too high.", "search": "The radical was set down by rule at the 2 most open sites, and the path was sought in DFT from there. A wider search, with a learned potential, gave no path that DFT followed without other bonds changing. Each saddle has a negative curvature in DFT, and was followed down on both sides. Another path, or another reaction altogether, may exist.", "zero_point_terms": "They are harmonic, from the vibrations of 13 atoms at and around the reacting bonds, with all the others held. Each is for r²SCAN+rVV10's own states, and needn't suit a method whose value is between others. None is given for a value whose free molecule isn't wholly among those atoms.", "warnings": "The optimiser's points go through the program's interface for dynamics, which can warn of a trajectory's energy whenever the search jumps to an unrelated structure. A real change of electronic state at a given structure shows against its single point, and is then listed as a doubt."}, "known_errors": ["This sort of step hasn't been checked against measurements. Where 17 of our saddles' energies from the gas were set against experiments, mostly for small molecules on silicon and metals, r²SCAN+rVV10 was off by 0.38 eV on average (70% of their mean size), and too low in 16. On the same structures the error was 0.30 eV (55%) in rev-vdW-DF2, 0.28 eV (51%) in RPBE.", "On our structures, mostly of non-metals, VASP's single points repeated 133 of r²SCAN+rVV10's barriers to 0.008 eV on average (1% of their mean size), and 159 reaction energies to 0.012 eV (1%). A finer k-mesh moved such values by under 0.01 eV on average (under 1%), and by 0.17 eV at most.", "Energies are electronic ones, extrapolated to no smearing, with no zero-point, thermal or entropy terms and no spin–orbit coupling. They hold for this slab and coverage, and the slab's size wasn't varied for this case."], "doubts": ["Some of these results are doubtful; see the notes after them."], "reacting_bonds": {"site_and_mechanism": "at the grafted Ta", "bonds_to_form": ["Ta108–N153"], "bonds_to_break": ["Ta108–N125"]}, "outcome": "Two saddles were found on the path.", "values": [{"quantity": "barrier", "definition": "The energy of saddle 2 less that of intermediate 2. It's the path's largest rise from a minimum to a later saddle. In RPBE, another of the path's saddles or minima gives a larger value, which is the one given.", "eV": {"r²SCAN+rVV10": 0.46, "rev-vdW-DF2": 0.3, "RPBE": 0.44}, "agreement": "The slab's 2 methods with dispersion span 0.16 eV, or 35% of r²SCAN+rVV10's value.", "zero_point_term_to_add_eV": {"r²SCAN+rVV10": -0.03}}, {"quantity": "saddle's energy from the gas", "definition": "The energy of saddle 1 less that of the reactants apart. It's negative where the saddle lies below the gas's level.", "eV": {"r²SCAN+rVV10": -0.09, "rev-vdW-DF2": -0.12, "RPBE": 0.58}, "agreement": "The slab's 2 methods with dispersion agree on the sign, and span 0.03 eV. RPBE, without dispersion, has the opposite sign to r²SCAN+rVV10.", "zero_point_term_to_add_eV": {"r²SCAN+rVV10": 0.06}}, {"quantity": "reverse barrier", "definition": "The energy of saddle 1 less that of the path's end. It's the largest such rise on the way back from the path's end.", "eV": {"r²SCAN+rVV10": 1.59, "rev-vdW-DF2": 1.61, "RPBE": 2.39}, "agreement": "The slab's 2 methods with dispersion span 0.02 eV, or 1% of r²SCAN+rVV10's value.", "zero_point_term_to_add_eV": {"r²SCAN+rVV10": -0.05}}, {"quantity": "largest rise", "definition": "Each method's own largest rise from one state to a later one, between the reactants and the products, among the states that it calculated. In r²SCAN+rVV10 it's from the path's end to the products apart.", "eV": {"r²SCAN+rVV10": 0.47, "rev-vdW-DF2": 0.41, "RPBE": 0.58}, "agreement": "The slab's 2 methods with dispersion span 0.06 eV, or 13% of r²SCAN+rVV10's value."}, {"quantity": "adsorption energy", "definition": "The energy of intermediate 2 less that of the reactants apart. It's negative where the gas binds, before it reacts. That state is only where the aimed path led.", "eV": {"r²SCAN+rVV10": -1.43, "rev-vdW-DF2": -1.43, "RPBE": -0.47}, "agreement": "The slab's 2 methods with dispersion agree on the sign, and span 0.00 eV, or 0% of r²SCAN+rVV10's value. RPBE, without dispersion, has the same sign as r²SCAN+rVV10.", "zero_point_term_to_add_eV": {"r²SCAN+rVV10": 0.15}}, {"quantity": "reaction energy", "definition": "The energy of the products apart less that of the reactants apart. It's negative where the step releases energy. The surface after was relaxed from this path's end, and may not be in its lowest form.", "eV": {"r²SCAN+rVV10": -1.2, "rev-vdW-DF2": -1.32, "RPBE": -2.45}, "agreement": "The slab's 2 methods with dispersion agree on the sign, and span 0.12 eV, or 10% of r²SCAN+rVV10's value. RPBE, without dispersion, has the same sign as r²SCAN+rVV10."}, {"quantity": "reaction energy before anything leaves", "definition": "The energy of the path's end less that of the reactants apart.", "eV": {"r²SCAN+rVV10": -1.67, "rev-vdW-DF2": -1.73, "RPBE": -1.81}, "agreement": "The slab's 2 methods with dispersion agree on the sign, and span 0.06 eV, or 4% of r²SCAN+rVV10's value. RPBE, without dispersion, has the same sign as r²SCAN+rVV10.", "zero_point_term_to_add_eV": {"r²SCAN+rVV10": 0.11}}, {"quantity": "desorption energy of what leaves", "definition": "The energy of the products apart less that of the path's end. It includes the surface's relaxation afterwards, and no barrier to it was searched for.", "eV": {"r²SCAN+rVV10": 0.47, "rev-vdW-DF2": 0.41, "RPBE": -0.64}, "agreement": "The slab's 2 methods with dispersion agree on the sign, and span 0.06 eV, or 13% of r²SCAN+rVV10's value. RPBE, without dispersion, has the opposite sign to r²SCAN+rVV10."}], "rate_constants": {"about": "log₁₀ of rates in s⁻¹ over one saddle at one site, by harmonic transition-state theory. Each takes its method's energies, and r²SCAN+rVV10's quantum vibrations of the atoms that the zero-point terms cover, with those under 50 cm⁻¹ raised to that. The spread is that of the methods with dispersion. It isn't the whole error, since tunnelling, other paths, anharmonic motion and the other atoms' entropy are left out. None is given where a barrier is too low for the theory, or from a molecule that the method binds by under 3kT. They haven't been checked against measurements, and aren't rates of growth or etching.", "tables": [{"of": "From the gas over saddle 1. It's for a free site and an ideal gas at 1 Torr, and holds while adsorbed molecules mostly desorb again. None is given where they would mostly fill the site.", "rates": [{"celsius": 400, "log10_per_second": {"r²SCAN+rVV10": 3.3, "rev-vdW-DF2": 3.6, "RPBE": -1.7}, "spread_in_decades": 0.3}]}, {"of": "Backwards from the path's end over saddle 1. The molecule can desorb instead, so this doesn't rank gases by how readily they react.", "rates": [{"celsius": 100, "log10_per_second": {"r²SCAN+rVV10": -7.9, "rev-vdW-DF2": -8.2, "RPBE": null}, "spread_in_decades": 0.3}, {"celsius": 200, "log10_per_second": {"r²SCAN+rVV10": -3.5, "rev-vdW-DF2": -3.6, "RPBE": null}, "spread_in_decades": 0.1}, {"celsius": 300, "log10_per_second": {"r²SCAN+rVV10": -0.5, "rev-vdW-DF2": -0.7, "RPBE": null}, "spread_in_decades": 0.2}, {"celsius": 400, "log10_per_second": {"r²SCAN+rVV10": 1.5, "rev-vdW-DF2": 1.4, "RPBE": null}, "spread_in_decades": 0.1}]}]}, "notes": ["Where two minima follow each other on the path, the saddle between them wasn't located. They can differ in conformation or in bonding.", "A separate search over sites and conformers found no product of this equation alone that lies more than 0.05 eV below this path's.", "In rev-vdW-DF2 the atoms' moments differ much from r²SCAN+rVV10's in the surface before the step, the path's start, saddle 1, intermediate 2, saddle 2, the path's end and the surface after the step.", "In RPBE the atoms' moments differ much from r²SCAN+rVV10's in the surface before the step, the path's start, saddle 1, saddle 2, the path's end and the surface after the step."], "states": {"about": "All of these are r²SCAN+rVV10's, unless a key names another method. An atom's number is its place in the cell, and a bonded neighbour is any atom within about 1.3 times the sum of the covalent radii, which at a saddle can be a mere contact. Energies count from the surface before the step, with any arriving gas far away. An imaginary wavenumber is from DFT's curvature along a direction that the optimiser's model gave, so its size is a lower limit. Stiff vibrations are the harmonic ones above 1300 cm⁻¹, of the atoms around the reacting bonds alone. Atoms' moments are Hirshfeld's. Where a molecule has no bound empty level, its LUMO is a state of its box. A d band's centre is taken from 10 eV below the Fermi level to 5 eV above. The dipole is the whole cell's, and is positive where its positive end is on top.", "in_order": [{"state": "the surface before the step", "is": "a minimum", "lengths_Å": {"Ta108–N125": 2.03}, "bonded_neighbours_Å": {"Ta108": "N113 1.79, N85 2.01, N140 2.02, N125 2.03", "N125": "C126 1.46, C124 1.47, Ta108 2.03"}, "bader_charges_e": {"Ta108": 2.53, "N125": -1.23}, "moments_muB": {"cell": 0.07, "Ta108": 0.0, "N125": 0.0}, "work_function_eV": 2.97, "d_band_centres_from_the_fermi_level_eV": {"Ta108": 0.46}, "dipole_e_Å": 1.12}, {"state": "the arriving gas", "is": "a molecule of NH", "stiff_vibrations_per_cm": [3262], "bonded_neighbours_Å": {"N153": "H154 1.04"}, "bader_charges_e": {"N153": -0.32}, "moments_muB": {"molecule": 2.0, "N153": 1.89, "H154": 0.11}, "homo_lumo_gap_eV": {"r²SCAN+rVV10": 5.11}}, {"state": "the path's start", "is": "a minimum", "energy_eV": -0.25, "lengths_Å": {"Ta108–N153": 4.01, "Ta108–N125": 2.02}, "bonded_neighbours_Å": {"Ta108": "N113 1.79, N140 2.02, N85 2.02, N125 2.02", "N125": "C126 1.47, C124 1.47, Ta108 2.02", "N153": "H154 1.04"}, "bader_charges_e": {"Ta108": 2.52, "N125": -1.23, "N153": -0.41, "sum over the atoms from the gas": -0.07}, "moments_muB": {"cell": 1.47, "Ta108": 0.0, "N125": 0.0, "N153": 1.75}, "work_function_eV": 3.76, "dipole_e_Å": 0.73}, {"state": "saddle 1", "is": "a saddle", "energy_eV": -0.09, "lengths_Å": {"Ta108–N153": 2.88, "Ta108–N125": 2.02}, "angles_deg": {"N125–Ta108–N153": 68}, "imaginary_wavenumber_per_cm": 90, "bonded_neighbours_Å": {"Ta108": "N113 1.80, N125 2.02, N85 2.04, N140 2.04", "N125": "C124 1.46, C126 1.47, Ta108 2.02", "N153": "H154 1.03"}, "bader_charges_e": {"Ta108": 2.54, "N125": -1.2, "N153": -0.54}, "moments_muB": {"cell": 1.46, "Ta108": -0.02, "N125": 0.06, "N153": 1.5}, "work_function_eV": 3.42, "dipole_e_Å": 0.9}, {"state": "intermediate 1", "is": "a minimum", "energy_eV": -1.0, "lengths_Å": {"Ta108–N153": 1.96, "Ta108–N125": 2.15}}, {"state": "intermediate 2", "is": "a minimum", "energy_eV": -1.43, "lengths_Å": {"Ta108–N153": 2.1, "Ta108–N125": 2.11}, "bonded_neighbours_Å": {"Ta108": "N113 1.86, N85 2.05, N153 2.10, N125 2.11, N140 2.11", "N125": "C126 1.46, C124 1.47, Ta108 2.11", "N153": "H154 1.02, Ta108 2.10"}, "bader_charges_e": {"Ta108": 2.57, "N125": -1.19, "N153": -1.01}, "moments_muB": {"cell": 1.31, "Ta108": -0.03, "N125": 0.01, "N153": 0.71}, "work_function_eV": 4.01, "dipole_e_Å": 0.61}, {"state": "saddle 2", "is": "a saddle", "energy_eV": -0.98, "lengths_Å": {"Ta108–N153": 1.86, "Ta108–N125": 2.8}, "angles_deg": {"N125–Ta108–N153": 68}, "imaginary_wavenumber_per_cm": 76, "bonded_neighbours_Å": {"Ta108": "N153 1.86, N113 1.87, N140 2.06, N85 2.07", "N125": "C124 1.44, C126 1.45", "N153": "H154 1.01, Ta108 1.86"}, "bader_charges_e": {"Ta108": 2.53, "N125": -0.92, "N153": -1.27}, "moments_muB": {"cell": 1.07, "Ta108": -0.06, "N125": 0.52, "N153": 0.2}, "work_function_eV": 3.91, "dipole_e_Å": 0.66}, {"state": "the path's end", "is": "a minimum", "energy_eV": -1.67, "lengths_Å": {"Ta108–N153": 1.83, "Ta108–N125": 4.75}, "bonded_neighbours_Å": {"Ta108": "N153 1.83, N113 1.84, N140 2.03, N85 2.06", "N125": "C126 1.44, C124 1.44", "N153": "H154 1.01, Ta108 1.83"}, "bader_charges_e": {"Ta108": 2.5, "N125": -0.83, "N153": -1.4}, "moments_muB": {"cell": 2.54, "Ta108": 0.01, "N125": 0.69, "N153": 0.04}, "work_function_eV": 3.88, "dipole_e_Å": 0.66}, {"state": "the surface after the step", "is": "a minimum", "lengths_Å": {"Ta108–N153": 1.85}, "stiff_vibrations_per_cm": [3572], "bonded_neighbours_Å": {"Ta108": "N113 1.83, N153 1.85, N140 2.03, N85 2.07", "N153": "H154 1.01, Ta108 1.85"}, "bader_charges_e": {"Ta108": 2.5, "N153": -1.39}, "moments_muB": {"cell": 1.6, "Ta108": 0.01, "N153": 0.03}, "work_function_eV": 4.27, "cell's_moment_by_method_muB": {"r²SCAN+rVV10": 1.6, "rev-vdW-DF2": 0.0, "RPBE": 0.4}, "dipole_e_Å": 0.47}, {"state": "the leaving gas", "is": "a molecule of C₄H₁₀N", "stiff_vibrations_per_cm": [1327, 1381, 1422, 1436, 2911, 2922, 2928, 2938], "bonded_neighbours_Å": {"N125": "C126 1.43, C124 1.43"}, "bader_charges_e": {"N125": -0.8}, "moments_muB": {"molecule": 1.0, "N125": 0.73}, "homo_lumo_gap_eV": {"r²SCAN+rVV10": 3.21}}]}, "structures": {"about": "Positions in Å of the reacting groups and the atoms that hold them, with the vacuum along +z. The slab is periodic in its plane, so two bonded atoms may be printed a cell apart. The minima and saddles are r²SCAN+rVV10's.", "the path's start": "N85 -1.69 5.86 15.96; Ta108 -1.70 5.94 17.98; N113 -0.73 7.31 18.62; C123 -5.05 8.24 19.19; C124 -3.78 7.51 19.66; N125 -3.47 6.30 18.90; C126 -4.51 5.27 19.03; C127 -5.02 5.03 20.44; H128 -5.91 7.57 19.15; H129 -4.91 8.67 18.20; H130 -5.29 9.04 19.89; H131 -3.89 7.27 20.73; H132 -2.93 8.18 19.57; H133 -4.10 4.32 18.66; H134 -5.36 5.50 18.37; H135 -4.21 4.90 21.15; H136 -5.63 4.12 20.45; H137 -5.65 5.85 20.80; N140 -0.82 4.36 18.86; N153 -2.00 5.73 21.97; H154 -1.78 5.87 20.96", "saddle 1": "N85 -1.68 5.87 16.00; Ta108 -1.66 5.95 18.04; N113 -0.66 7.34 18.60; C123 -5.14 8.24 19.13; C124 -3.81 7.60 19.49; N125 -3.51 6.39 18.72; C126 -4.48 5.31 18.95; C127 -4.94 5.10 20.39; H128 -5.97 7.53 19.20; H129 -5.13 8.65 18.12; H130 -5.36 9.06 19.83; H131 -3.77 7.37 20.56; H132 -3.00 8.31 19.29; H133 -4.03 4.37 18.61; H134 -5.37 5.46 18.31; H135 -4.08 5.01 21.06; H136 -5.52 4.18 20.44; H137 -5.57 5.91 20.75; N140 -0.68 4.32 18.79; N153 -1.83 5.81 20.91; H154 -0.83 5.63 21.11", "saddle 2": "N85 -1.68 5.88 15.91; Ta108 -1.63 5.88 17.98; N113 -0.95 7.47 18.70; C123 -5.38 8.99 19.57; C124 -4.04 8.32 19.30; N125 -4.10 7.08 18.54; C126 -5.15 6.21 19.01; C127 -5.11 5.86 20.50; H128 -6.09 8.33 20.08; H129 -5.86 9.33 18.65; H130 -5.23 9.85 20.20; H131 -3.54 8.13 20.26; H132 -3.39 9.00 18.75; H133 -5.08 5.30 18.42; H134 -6.12 6.68 18.79; H135 -4.10 5.57 20.79; H136 -5.78 5.03 20.72; H137 -5.40 6.70 21.14; N140 -0.08 4.66 18.56; N153 -2.86 4.66 18.65; H154 -3.37 4.22 19.40", "the path's end": "N85 -1.69 5.88 15.87; Ta108 -1.76 5.89 17.93; N113 -0.88 7.37 18.56; C123 -5.46 8.85 21.21; C124 -5.29 8.16 19.86; N125 -6.08 6.99 19.57; C126 -6.56 6.24 20.70; C127 -5.46 5.30 21.24; H128 -5.16 8.21 22.04; H129 -6.49 9.17 21.37; H130 -4.83 9.74 21.24; H131 -4.23 7.85 19.72; H132 -5.47 8.87 19.04; H133 -7.40 5.63 20.37; H134 -6.91 6.88 21.51; H135 -5.13 4.61 20.46; H136 -5.86 4.73 22.08; H137 -4.59 5.87 21.58; N140 -0.83 4.30 18.79; N153 -3.53 5.72 18.39; H154 -4.44 5.96 18.78"}, "notes_on_the_results": {"doubts": ["The new NH has no moment, so it's an imide with an electron from the metal, which the reaction energy includes.", "The single point of the surface before the step has a force of 0.08 eV/Å, where the run that made its structure had 0.01.", "The program warned of the electronic state or energy of the surface before the step (changed order, unconfirmed state).", "The single point of saddle 2 has a force of 0.13 eV/Å, where the run that made its structure had 0.02.", "The program warned of the electronic state or energy of the surface after the step (unconfirmed state)."]}, "run_times": ["search for the lowest product with the learned potential PET-MAD and D3(BJ), 2 runs (154 to 168 atoms): 508 to 1,272 s each on 16 vCPUs (AMD EPYC, Intel Xeon).", "first guesses at the step's saddles with the learned potential PET-MAD and D3(BJ) (168 atoms): 547 s on 16 vCPUs (Intel Xeon).", "relaxations with a learned potential, and not DFT (152 atoms): 71 s on one shared H100.", "checks of the proposed structures with the learned potential PET-MAD and D3(BJ) (168 atoms): 108 s on 8 vCPUs (AMD EPYC).", "r²SCAN+rVV10 relaxation in our DFT code, with the learned potential PET-MAD choosing the steps (108 atoms): 159 s on 16 vCPUs (AMD EPYC).", "r²SCAN+rVV10 single point in our DFT code, with a search for lower electronic states (108 atoms): 7,406 s on 16 vCPUs (AMD EPYC).", "r²SCAN+rVV10 relaxation of a molecule in our DFT code, with the learned potential PET-MAD choosing the steps (60 atoms): 490 s on 16 vCPUs (AMD EPYC).", "r²SCAN+rVV10 single point of a molecule in our DFT code, with a search for lower electronic states (60 atoms): 112 s on 16 vCPUs (AMD EPYC).", "r²SCAN+rVV10 relaxation in our DFT code, with the learned potential PET-MAD choosing the steps, 11 runs (139 to 154 atoms): 3,169 to 10,817 s each on 32 vCPUs (AMD EPYC, AMD EPYC 9755, Intel Xeon).", "r²SCAN+rVV10 single point in our DFT code, with a search for lower electronic states, 17 runs (139 to 154 atoms): 3,100 to 9,894 s each on 32 vCPUs (AMD EPYC, AMD EPYC 9755, Intel Xeon).", "search for the step's paths with the learned potential PET-MAD and D3(BJ) (154 atoms): 24,268 s on 16 vCPUs (AMD EPYC).", "r²SCAN+rVV10 relaxation of a molecule in our DFT code, with the learned potential PET-MAD choosing the steps, 2 runs (2 to 15 atoms): 24 to 50 s each on 8 vCPUs (AMD EPYC).", "r²SCAN+rVV10 single point of a molecule in our DFT code, with a search for lower electronic states, 2 runs (2 to 15 atoms): 17 to 55 s each on 8 vCPUs (AMD EPYC).", "r²SCAN+rVV10 search for saddles and their ends in our DFT code, with the learned potential PET-MAD choosing the steps, 2 runs (154 atoms): 55,507 to 62,876 s each on 32 vCPUs (AMD EPYC).", "rev-vdW-DF2 single point of a molecule in our DFT code, with a search for lower electronic states, 2 runs (2 to 15 atoms): 17 to 50 s each on 8 vCPUs (AMD EPYC, AMD EPYC 9755).", "RPBE single point of a molecule in our DFT code, with a search for lower electronic states, 2 runs (2 to 15 atoms): 9 to 17 s each on 8 vCPUs (AMD EPYC).", "rev-vdW-DF2 single point in our DFT code, with a search for lower electronic states, 3 runs (139 to 154 atoms): 327 to 838 s each on 32 vCPUs (AMD EPYC, AMD EPYC 9755).", "RPBE single point in our DFT code, with a search for lower electronic states, 3 runs (139 to 154 atoms): 561 to 1,299 s each on 32 vCPUs (AMD EPYC, Intel Xeon, Intel Xeon 6975P-C).", "r²SCAN+rVV10 force constants by finite differences in our DFT code, 10 runs (139 to 154 atoms): 4,873 to 14,205 s each on 32 vCPUs (AMD EPYC, AMD EPYC 9755, Intel Xeon).", "r²SCAN+rVV10 force constants by finite differences in our DFT code, 2 runs (2 to 15 atoms): 53 to 304 s each on 8 vCPUs (AMD EPYC).", "rev-vdW-DF2 single points on 6 structures in our DFT code, with a search for lower electronic states (154 atoms): 4,779 s on 32 vCPUs (AMD EPYC 9755).", "RPBE single points on 6 structures in our DFT code, with a search for lower electronic states (154 atoms): 11,293 s on 32 vCPUs (AMD EPYC 9755)."]}